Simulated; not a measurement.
{"property": "how strain changes a hop's barrier", "host": "fluorite-type NiSi2", "formula": "NiSi2", "defect": "B on a site of Si paired with a vacancy of Si", "symbol": "B_Si–v_Si", "method": "Plane-wave PAW DFT, in a supercell of 96 sites with 4×4×4 k-points, Methfessel–Paxton smearing of 0.2 eV and the defect's own symmetry, at 0 K and without vibrations, dispersion or spin–orbit coupling. The starts are the lowest form and the highest saddle of the lowest path for long-range travel that a search with elastic bands had found in r²SCAN, without strain and with an older build. That path keeps the vacancy within 3.9 Å of the guest. PBEsol relaxed the atoms to 0.005 eV/Å without strain, and to 0.01 at each strain of the series. The saddle, to twice those forces, came from a minimum-mode search on 2×2×2 k-points that tested its curvature and order once but not its ends, and was mostly followed by relaxations across that mode and our own Newton steps along it. r²SCAN and RPBE each moved the atoms again, without strain. Each method has its own lattice and elastic constants, and its cutoff's middle is 390 eV in PBEsol, 570 eV in r²SCAN and 390 eV in RPBE. Each relaxed cell was searched for lower electronic states of that symmetry. A strained one starts from the unstrained structure and magnetic order, so another form may come lower under strain. Dipoles come from the stress less the perfect supercell's, averaged over the defect's own symmetry.", "known_error": "This kind missed its check against measurements. The main methods missed five measured migration volumes, all small and four of them in metals, by 93% of their mean size on average, and one in its sign. PBEsol came within 15% on average of ten activation volumes of diffusion in Cu, Ag, Au and Al, but those are mostly the vacancy's formation. Five interstitials' anisotropies at rest in bcc metals came within 4% on average, though four were measured only as one range. No compound or saddle's anisotropy was checked. The k-mesh suits the barrier and the migration volume, in which its error mostly cancels, but is coarse for each state's own relaxation volume and dipole. ", "definitions": "Strain and stress are positive in tension. The conventional cell's a lies along x and its b in the plane of x and y, and tensors are listed as xx, yy, zz, yz, xz and xy. The elastic dipole is minus the formation energy's slope in the strain, with the atoms' chemical potentials fixed. The relaxation volume is that energy's slope in the pressure, where 1 Å³ is 6.24 meV/GPa. It's the crystal's change of volume at a fixed number of sites. An atom's listed neighbours are only its nearest, and may leave out bonds that are over about a tenth longer. So these volumes and the series leave out the new site that a vacancy's atom may take elsewhere, which its formation volume and enthalpy would include. The barrier is the saddle's energy over the lowest form's, which needn't lie beside it, and leaves out the defect's formation. The migration dipole is the saddle's less the mean over the lowest form's orientations, and a positive migration volume means that pressure raises the barrier. Under biaxial strain the crystal is a film on the named plane with a free face, and under uniaxial stress a bar along the named direction with free sides, both by linear elasticity. Slopes are for the printed orientation under each equivalent plane or direction. The series takes at each sign the one that lowers the energy most, as if the defect could turn, and does so for the form and the saddle separately, so it gives the easiest copy of this hop, which needn't be enough for long-range travel. The barrier's slopes hold only while a strain splits the lowest form's orientations by less than kT.", "notes": [], "host_crystal": {"space_group": "Fm-3m", "a_b_c_Å": {"PBEsol": [5.39, 5.39, 5.39], "r²SCAN": [5.386, 5.386, 5.386], "RPBE": [5.479, 5.479, 5.479]}, "volume_per_atom_Å3": {"PBEsol": 13.05, "r²SCAN": 13.02, "RPBE": 13.7}, "bulk_modulus_GPa": {"PBEsol": 160, "r²SCAN": 162, "RPBE": 138}, "elastic_constants_in_PBEsol_GPa": {"C11": 198, "C12": 141, "C44": 81}}, "lowest_form": {"structure_in_PBEsol": {"point_group_within_0.04_Å": "m", "in_words": "One B has 1 Ni at 2.09 Å and 6 Si at 2.13 to 2.29 Å, and lies 0.16 Å from a site of Ni, which in the perfect crystal has 8 neighbours at a mean 2.33 Å. One Ni has 1 B at 2.09 Å and 2 Si at 2.35 Å, and lies 0.34 Å from a site of Si, which in the perfect crystal has 4 neighbours at a mean 2.33 Å. A site of Si, which in the perfect crystal has 4 neighbours at a mean 2.33 Å, is empty, with 3 Ni at 2.40 Å and 1 B at 2.44 Å from its middle.", "nearest_atoms_Å": ["B 0.08 0.08 -0.95", "Ni 1.20 1.20 0.40", "Si -1.25 -1.25 -1.96", "Si 1.39 1.39 -2.01", "Si 1.37 -1.24 -2.13", "Si -1.24 1.37 -2.13", "Si -1.14 1.30 0.55", "Si 1.30 -1.14 0.55", "Ni -2.67 -2.67 -0.84", "Ni 0.13 -2.66 1.92", "Ni -2.66 0.13 1.92"]}, "Bader_charges_and_volumes_in_PBEsol": "B -1.17 e and 12.0 Å³; Ni -0.17 e and 12.8 Å³; the perfect host's Ni -0.98 e and 13.4 Å³; the perfect host's Si +0.49 e and 12.9 Å³", "elastic_dipole_eV": {"PBEsol": [-20.5, -20.5, -21.4, 0.0, 0.0, -0.4], "r²SCAN": [-20.4, -20.4, -21.3, 0.3, 0.3, -0.6], "RPBE": [-17.2, -17.2, -17.7, 0.0, 0.0, -0.3]}, "relaxation_volume_Å3": {"PBEsol": -20.8, "r²SCAN": -20.5, "RPBE": -20.2}}, "saddle": {"structure_in_PBEsol": {"point_group_within_0.04_Å": "m", "in_words": "One B has 4 Ni at 2.04 to 2.22 Å, and lies 0.23 Å from a site of Si, which in the perfect crystal has 4 neighbours at a mean 2.33 Å. One Ni lies between the sites, with 1 B at 2.04 Å and 2 Si at 2.35 Å. A site of Ni, which in the perfect crystal has 8 neighbours at a mean 2.33 Å, is empty, with 2 Si at 2.00 Å, 4 Si at 2.22 to 2.25 Å and 1 B at 2.57 Å from its middle. A site of Si, which in the perfect crystal has 4 neighbours at a mean 2.33 Å, is empty, with 3 Ni at 2.37 Å from its middle. The host's other largest moves are Si by 0.39 Å and Si by 0.39 Å.", "nearest_atoms_Å": ["B -0.56 0.56 -1.54", "Ni 0.06 -0.06 0.31", "Si -0.36 -1.93 -1.23", "Si 1.93 0.36 -1.23", "Ni -1.74 1.74 -0.17", "Ni -1.75 -0.87 -2.75", "Ni 0.87 1.75 -2.75", "Si 2.23 -2.23 -1.29", "Si 2.23 -2.23 1.20", "Si 2.15 0.40 1.28", "Si -0.40 -2.15 1.28", "Ni 0.94 1.79 2.66", "Ni -1.79 -0.94 2.66"]}, "Bader_charges_and_volumes_in_PBEsol": "B -0.15 e and 9.5 Å³; Ni -0.21 e and 13.6 Å³", "elastic_dipole_eV": {"PBEsol": [-21.7, -21.7, -21.5, -2.8, 2.8, -1.7], "r²SCAN": [-22.3, -22.3, -22.1, -2.6, 2.6, -1.7], "RPBE": [-18.9, -18.9, -18.5, -2.6, 2.6, -1.5]}, "relaxation_volume_Å3": {"PBEsol": -21.6, "r²SCAN": -22.0, "RPBE": -21.8}}, "hop": {"largest_moves_between_its_ends": "B by (1.4, -1.4, 1.4) Å and Ni by (-1.1, 1.1, 1.4) Å", "barrier_eV": {"PBEsol": 1.33, "r²SCAN": 1.6, "RPBE": 1.27}, "migration_dipole_eV": {"PBEsol": [-0.9, -0.9, -0.7, -2.8, 2.8, -1.7], "r²SCAN": [-1.6, -1.6, -1.4, -2.6, 2.6, -1.7], "RPBE": [-1.5, -1.5, -1.2, -2.6, 2.6, -1.5]}, "migration_volume_Å3": {"PBEsol": -0.8, "r²SCAN": -1.5, "RPBE": -1.6}, "slopes_of_the_barrier": {"meV_per_%_of_biaxial_strain": {"(0 0 1)": {"PBEsol": 7, "r²SCAN": 12, "RPBE": 13}, "(0 1 0), (1 0 0)": {"PBEsol": 3, "r²SCAN": 8, "RPBE": 6}}, "meV_per_%_of_strain_under_uniaxial_stress": {"[1 0 0], [0 1 0]": {"PBEsol": 2, "r²SCAN": 3, "RPBE": 4}, "[0 0 1]": {"PBEsol": 0, "r²SCAN": 1, "RPBE": -1}}}, "classical_rates_with_an_assumed_prefactor_of_1e13_per_s": {"at_400_°C": {"log10_of_hops_per_s": {"PBEsol": 3.0, "r²SCAN": 1.0, "RPBE": 3.5}, "factor_at_1_GPa_of_pressure": {"PBEsol": 1.1, "r²SCAN": 1.2, "RPBE": 1.2}, "range_of_the_methods_in_decades": 2.5}}}, "agreement_of_the_methods": "Each of the defect's volumes and slopes has 3 methods. Of the 5 that aren't close to zero, they agree on every sign, and their range is a median 45% of the largest size.", "series_in_PBEsol": {"hydrostatic_pressure": {"volume_change_%": [-1.5, 0.0, 1.5], "pressure_GPa": [2.49, 0.0, -2.32], "lowest_form": {"mean_distance_from_B_to_its_1_nearest_Ni_Å": [2.085, 2.086, 2.086], "mean_distance_from_an_empty_site_of_Si_to_its_neighbours_less_any_that_has_left_its_site_Å": [2.394, 2.411, 2.429]}, "saddle": {"mean_distance_from_B_to_its_4_nearest_Ni_Å": [2.149, 2.161, 2.174], "mean_distance_from_an_empty_site_of_Si_to_its_neighbours_less_any_that_has_left_its_site_Å": [2.355, 2.369, 2.382]}, "barrier_eV": [1.324, 1.335, 1.349]}, "biaxial_strain_on_(0 0 1)_unless_another_is_named": {"strain_%": [-2.0, -1.0, 0.0, 1.0, 2.0], "stress_GPa": [-3.0, -1.44, 0.0, 1.37, 2.76], "volume_change_per_unit_strain": 0.57, "lowest_form": {"plane": ["(0 1 0)", "(0 1 0)", null, "(0 0 1)", "(0 0 1)"], "mean_distance_from_B_to_its_1_nearest_Ni_Å": [2.089, 2.088, 2.086, 2.09, 2.093], "mean_distance_from_an_empty_site_of_Si_to_its_neighbours_less_any_that_has_left_its_site_Å": [2.396, 2.404, 2.411, 2.417, 2.423]}, "saddle": {"plane": ["(0 0 1)", "(0 0 1)", null, "(0 1 0)", "(0 1 0)"], "mean_distance_from_B_to_its_4_nearest_Ni_Å": [2.159, 2.155, 2.161, 2.165, 2.169], "mean_distance_from_an_empty_site_of_Si_to_its_neighbours_less_any_that_has_left_its_site_Å": [2.363, 2.369, 2.369, 2.376, 2.384]}, "barrier_eV": [1.268, 1.318, 1.335, 1.327, 1.284]}, "uniaxial_stress_along_[1 0 0]_unless_another_is_named": {"strain_%": [-1.0, 0.0, 1.0], "stress_GPa": [-0.8, 0.0, 0.81], "volume_change_per_unit_strain": 0.17, "lowest_form": {"direction": ["[0 0 1]", null, "[1 0 0]"], "mean_distance_from_B_to_its_1_nearest_Ni_Å": [2.088, 2.086, 2.087], "mean_distance_from_an_empty_site_of_Si_to_its_neighbours_less_any_that_has_left_its_site_Å": [2.408, 2.411, 2.413]}, "saddle": {"direction": ["[1 0 0]", null, "[0 0 1]"], "mean_distance_from_B_to_its_4_nearest_Ni_Å": [2.159, 2.161, 2.161], "mean_distance_from_an_empty_site_of_Si_to_its_neighbours_less_any_that_has_left_its_site_Å": [2.369, 2.369, 2.373]}, "barrier_eV": [1.333, 1.335, 1.332]}}, "run_times": ["PBEsol relaxation and search for lower states of the perfect supercell, in the DFT code (96 atoms): 49 s on 16 vCPUs (AMD EPYC).", "PBEsol relaxation and search for lower states, in the DFT code (95 atoms): 208 s on 16 vCPUs (AMD EPYC).", "PBEsol relaxations and searches for lower states under strain of the perfect supercell, in the DFT code, 5 runs (96 atoms): 61 to 179 s each on 16 vCPUs (AMD EPYC).", "PBEsol relaxations and searches for lower states under strain, in the DFT code, 3 runs (95 atoms): 357 to 838 s each on 16 vCPUs (AMD EPYC).", "PBEsol saddle search, in the DFT code (95 atoms): 209 s on 16 vCPUs (AMD EPYC).", "PBEsol saddle search and search for lower states, in the DFT code (95 atoms): 953 s on 16 vCPUs (AMD EPYC).", "PBEsol saddle searches and searches for lower states under strain, in the DFT code, 2 runs (95 atoms): 423 to 526 s each on 16 vCPUs (AMD EPYC).", "PBEsol saddle searches and searches for lower states under strain, in the DFT code, in which at least one calculation stopped for want of memory (95 atoms): 1,739 s on 16 vCPUs (AMD EPYC).", "PBEsol saddle searches and searches for lower states under strain, in the DFT code (95 atoms): 943 s on 32 vCPUs (AMD EPYC).", "r²SCAN relaxation and search for lower states of the perfect supercell, in the DFT code (96 atoms): 98 s on 16 vCPUs (AMD EPYC).", "r²SCAN relaxation and search for lower states, in the DFT code (95 atoms): 417 s on 16 vCPUs (AMD EPYC).", "r²SCAN saddle search and search for lower states, in the DFT code (95 atoms): 522 s on 16 vCPUs (AMD EPYC).", "RPBE relaxation and search for lower states of the perfect supercell, in the DFT code (96 atoms): 31 s on 16 vCPUs (AMD EPYC).", "RPBE relaxation and search for lower states, in the DFT code (95 atoms): 222 s on 16 vCPUs (AMD EPYC).", "RPBE saddle search and search for lower states, in the DFT code (95 atoms): 249 s on 16 vCPUs (AMD EPYC)."]}